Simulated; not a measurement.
{"formula": "RbK4CuO2Se", "space_group": "P4/mmm", "property": "refractive index and optical absorption", "method": {"name": "r²SCAN+rVV10 by independent particles, moved to HSE06's gap, without excitons, local fields, phonons or spin–orbit coupling", "program": "dft", "known_error": "In our tests on 54 crystals with direct gaps over 1.2 eV, it missed the refractive index measured below the gap by 3% on average, while Abbe numbers were about a quarter too high, and absorption near the edge was often only half the measured."}, "notes": ["The onsets share the error of HSE06's gap. In our tests on 80 compounds of Cu or Ag, HSE06 missed the measured gap by 0.35 eV on average, and was usually too narrow.", "The remaining notes are on the crystal's structure and ground state.", "r²SCAN+rVV10 puts Cu's and Ag's filled d levels too high, so such a compound's gap is typically 0.6 to 1.1 eV too narrow, and can close."], "values": {"refractive_index_at_long_wavelengths": 1.75, "electronic_permittivity": 3.07, "refractive_index_at_589_nm": 1.82, "refractive_index_at_589_nm_by_polarisation": {"across c": 1.8, "along c": 1.84}, "birefringence_at_long_wavelengths": 0.031, "birefringence_at_589_nm": 0.039, "abbe_number": null, "onset_of_direct_absorption_at_1_per_μm_eV": 3.02, "onset_above_band_gap_eV": 0.41, "onset_of_direct_absorption_at_10_per_μm_eV": 4.11, "direct_absorption_at_589_nm_per_μm": 0, "efficiency_of_an_ideal_solar_cell_0.5_μm_thick_by_direct_absorption_percent": 3.0}, "structure": {"cell": {"a": 5.227, "c": 9.019}, "sites": [["Rb", "1a", 0, 0, 0], ["K", "4i", 0, 0.5, 0.2581], ["Cu", "1b", 0, 0, 0.5], ["O", "2g", 0, 0, 0.3028], ["Se", "1c", 0.5, 0.5, 0]], "relaxed_in": "r²SCAN+rVV10", "starting_structure": "a calculated one from the Open Quantum Materials Database"}, "ground_state": {"method": "r²SCAN+rVV10", "program": "dft", "energy_above_hull_meV_per_atom": 0, "magnetic_order": "none"}, "notes_on_the_results": {"notes": ["Every transition is moved up by 1.22 eV, which makes the least direct gap 2.65 eV, as in HSE06. The band gap in HSE06 is 2.61 eV, and without phonons nothing is absorbed between the two.", "The transition across r²SCAN+rVV10's least direct gap, at Γ, is forbidden or nearly so: its Kane energy 2|p|²/m is under 0.01 eV. The first transition at that point whose mean Kane energy is 1 eV or more lies 1.68 eV higher.", "Direct absorption that is under 1 per μm, but can still matter in a thick piece, begins at the least direct gap of 2.65 eV.", "Some polarisation reaches 1 per μm at 2.98 eV, and each has done so by 3.82 eV. But they don't all reach it at once until 4.16 eV. By axis, it is first reached at 3.81 eV across c and 2.98 eV along c.", "Up to 10 eV, the mean ε₂, smoothed by 0.1 eV, has peaks of 0.26 at 3.2 eV, 3.7 at 4.4 eV, 3.3 at 6.3 eV and 4.1 at 7.3 eV.", "The mean index rises by 0.0566 from 656 to 486 nm, for an Abbe number of 14.4, which doesn't count, since the crystal absorbs at or near those wavelengths.", "Sunlight (AM1.5G) offers 4.9 mA/cm² above the band gap of 2.61 eV, of which a film 500 nm thick on a mirror, with no reflection at its front, absorbs 1.5. With only the radiative loss of a perfect absorber with that gap, a film's efficiency would be 3.0%."]}, "run_times": {"this_property": ["HSE06 single point with band energies (9 atoms, 75 k-points, bands at 5 k-points): 18 s on 16 vCPUs (Intel Xeon).", "r²SCAN+rVV10 single point with independent-particle optics (9 atoms, 64 k-points, 91 bands, k·p interpolation between the k-points): 44 s on 4 vCPUs (Intel Xeon).", "r²SCAN+rVV10 single point with independent-particle optics (9 atoms, 64 k-points, 1 k-point for the optics, 15 empty bands): 24 s on 4 vCPUs (Intel Xeon).", "Together these used 9.3 vCPU-minutes."]}}